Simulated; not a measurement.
{"material": "monolayer ZrS₂ on TaSe₂", "family": "contacts to monolayer semiconductors", "design": {"channel": "ZrS2", "contact": "TaSe2", "face": null}, "system": "monolayer ZrS₂ on TaSe₂", "channel": "ZrS₂", "contact": "TaSe₂", "contact_structure": "2H", "contact_face": "(0001)", "method": "One unstrained sheet on a slab of the contact, relaxed in r²SCAN+rVV10 by our DFT code, with 0.1 eV of Gaussian smearing, from a structure that the learned potential PET-MAD had chosen and relaxed. The free sheet's HSE06 band edges, with spin–orbit shifts from r²SCAN in VASP, are placed by the electrostatic potential at the sheet's innermost atoms. The values are the cells' weighted mean.", "check_against_measurements": {"summary": "Against published spectra of 18 monolayers on clean conductors (such as those of Bruix et al.), hole barriers were 0.20 eV off (root mean square, and 0.64 at worst), and the change from one channel to another 0.13 eV off, while three monolayer transistors' electron barriers (Xing et al. and Liu et al.) were 0.16 to 0.63 eV under the calculated ones. The change from one contact to another is much less sure: in those spectra it was 0.23 eV off, no better than predicting no change (0.20), and in devices, mostly of thicker flakes that were calculated as one sheet, it was 0.34 eV off against 0.42, a gain that rests on one laboratory's series, with only 5 of 14 large calculated changes measured at half their size or more. One more measured contact gave no result, as its relaxation didn't settle. A later comparison, with one spectrum each of MoSSe, WSSe, PtTe₂, phosphorene, arsenene and PbI₂ (such as that of Sakano et al.), was worse: their hole barriers were 0.38 eV off (0.73 for phosphorene), and a change of channel 0.41 eV, against 0.73 for predicting none. Beyond those, only the dichalcogenides of Mo and W, PtSe₂, InSe and GaSe were compared. The other properties, the metallic compounds and most of the other contacts weren't.", "properties": {"electron barrier": {"bar": "missed, with an error of 0.23 eV in a change of contact in spectra, against 0.20 for predicting no change, though it met the bar in devices and, over all the spectra, for a change of channel", "least_change_taken_as_resolved": "0.45 eV"}, "hole barrier": {"bar": "missed, with an error of 0.23 eV in a change of contact in spectra, against 0.20 for predicting no change, though it met the bar in devices and, over all the spectra, for a change of channel", "least_change_taken_as_resolved": "0.45 eV"}}, "failed": {"a barrier's change between two contacts, against spectra": "an error in a change of 0.23 eV, against a bar of 0.40 and 0.20 for predicting no change, though it beat that against devices"}}, "limits": "This is an ideal, clean and static contact to an undoped sheet, unlike a metal that is evaporated straight onto one. The free sheet's edges are moved rigidly, which leaves out the contact's screening of the gap and the mixing of their states. Barriers read from transistors can be far lower. Only pure Fe, Co and Ni have spin, and no charge density wave is looked for, though a contact's free top layer can relax into one. The sheet can shift one thin slab's work function by up to about 0.3 eV.", "definitions": "The electron barrier is the sheet's conduction edge less the Fermi level, and the hole barrier the Fermi level less its valence edge. The spacing is between the two facing planes of atoms. The work of separation parts the two without letting either relax.", "free_sheet": {"structure": "1T", "lattice_A": [3.678, 3.678], "ionisation_energy_eV": 7.059, "electron_affinity_eV": 5.073}, "values": {"electron_barrier_eV": 0.544, "hole_barrier_eV": 1.443, "work_function_of_slab_underside_eV": 5.57, "vacuum_level_change_on_adding_sheet_eV": 0.038, "rigid_work_of_separation_J_per_m2": 0.258, "spacing_between_outer_planes_A": 3.324}, "cells": [{"contact_thickness": "2 layers", "contact_strains": [0.036, -0.0409], "area_A2": 164.03, "weight": 1, "values": {"electron_barrier_eV": 0.544, "hole_barrier_eV": 1.443, "work_function_of_slab_underside_eV": 5.57, "vacuum_level_change_on_adding_sheet_eV": 0.038, "rigid_work_of_separation_J_per_m2": 0.258, "spacing_between_outer_planes_A": 3.324}, "largest_force_eV_per_A": 0.024, "structure_from_learned_potential": {"cell_A": [[-11.034, -6.371, 0.0], [3.678, -12.741, 0.0], [0.0, 0.0, 30.112]], "symbols": ["Zr", "S", "S", "Zr", "S", "S", "Zr", "S", "S", "Zr", "S", "S", "Zr", "S", "S", "Zr", "S", "S", "Zr", "S", "S", "Zr", "S", "S", "Zr", "S", "S", "Zr", "S", "S", "Zr", "S", "S", "Zr", "S", "S", "Zr", "S", "S", "Zr", "S", "S", "Se", "Se", "Se", "Se", "Se", "Se", "Se", "Se", "Se", "Se", "Se", "Se", "Se", "Se", "Se", "Se", "Ta", "Ta", "Ta", "Ta", "Ta", "Ta", "Ta", "Ta", "Ta", "Ta", "Ta", "Ta", "Ta", "Ta", "Ta", "Ta", "Se", "Se", "Se", "Se", "Se", "Se", "Se", "Se", "Se", "Se", "Se", "Se", "Se", "Se", "Se", "Se", "Se", "Se", "Se", "Se", "Se", "Se", "Se", "Se", "Se", "Se", "Se", "Se", "Se", "Se", "Se", "Se", "Ta", "Ta", "Ta", "Ta", "Ta", "Ta", "Ta", "Ta", "Ta", "Ta", "Ta", "Ta", "Ta", "Ta", "Ta", "Ta", "Se", "Se", "Se", "Se", "Se", "Se", "Se", "Se", "Se", "Se", "Se", "Se", "Se", "Se", "Se", "Se"], "positions_A": [[-13.069, -28.338, 21.67], [-13.083, -26.21, 23.107], [-11.224, -27.265, 20.249], [-14.914, -25.151, 21.664], [-14.92, -23.008, 23.072], [-13.071, -24.098, 20.227], [-16.748, -21.962, 21.62], [-16.746, -19.84, 23.059], [-14.902, -20.899, 20.178], [-11.235, -25.146, 21.695], [-11.241, -23.002, 23.099], [-9.406, -24.081, 20.237], [-13.074, -21.96, 21.644], [-13.07, -19.833, 23.073], [-11.226, -20.898, 20.202], [-14.904, -18.778, 21.636], [-14.908, -16.667, 23.093], [-13.052, -17.698, 20.209], [-7.553, -25.142, 21.671], [-7.554, -23.013, 23.1], [-5.725, -24.075, 20.208], [-9.394, -21.958, 21.665], [-9.39, -19.824, 23.086], [-7.555, -20.906, 20.208], [-11.227, -18.776, 21.648], [-11.212, -16.652, 23.088], [-9.385, -17.71, 20.196], [-13.065, -15.591, 21.681], [-13.062, -13.462, 23.112], [-11.236, -14.512, 20.224], [-5.716, -21.962, 21.665], [-5.722, -19.831, 23.091], [-3.873, -20.911, 20.224], [-7.554, -18.777, 21.646], [-7.544, -16.642, 23.066], [-5.711, -17.73, 20.194], [-9.387, -15.588, 21.64], [-9.377, -13.464, 23.079], [-7.554, -14.519, 20.179], [-7.551, -12.405, 21.635], [-7.556, -10.292, 23.089], [-5.704, -11.336, 20.199], [-7.417, -7.148, 16.883], [-4.883, -4.774, 16.87], [-2.371, -2.394, 16.9], [0.158, 0.002, 16.915], [-6.52, -10.332, 16.886], [-3.985, -7.954, 16.846], [-1.454, -5.588, 16.873], [1.074, -3.186, 16.906], [-5.597, -13.526, 16.903], [-3.083, -11.133, 16.874], [-0.557, -8.768, 16.868], [1.982, -6.378, 16.899], [-4.656, -16.711, 16.902], [-2.139, -14.324, 16.896], [0.367, -11.944, 16.897], [2.902, -9.561, 16.908], [-5.962, -8.472, 15.211], [-3.414, -6.077, 15.197], [-0.885, -3.696, 15.238], [-9.4, -7.677, 15.25], [-5.047, -11.659, 15.229], [-2.509, -9.278, 15.198], [0.032, -6.89, 15.22], [-8.486, -10.868, 15.243], [-4.111, -14.835, 15.244], [-1.59, -12.455, 15.23], [0.946, -10.075, 15.235], [-7.562, -14.054, 15.251], [-6.866, -5.274, 15.225], [-4.335, -2.888, 15.228], [1.868, -13.252, 15.253], [-6.637, -17.232, 15.258], [-7.443, -7.151, 13.563], [-4.904, -4.757, 13.551], [-2.362, -2.375, 13.574], [0.159, 0.01, 13.588], [-6.525, -10.351, 13.559], [-3.989, -7.955, 13.538], [-1.438, -5.561, 13.552], [1.08, -3.175, 13.576], [-5.6, -13.537, 13.572], [-3.075, -11.154, 13.551], [-0.525, -8.762, 13.552], [2.004, -6.37, 13.57], [-4.679, -16.708, 13.576], [-2.149, -14.326, 13.566], [0.39, -11.946, 13.573], [2.922, -9.555, 13.581], [-5.594, -6.636, 10.329], [-3.065, -4.247, 10.329], [-0.536, -1.858, 10.329], [-9.042, -5.84, 10.329], [-4.674, -9.822, 10.329], [-2.146, -7.432, 10.329], [0.383, -5.044, 10.329], [-8.123, -9.025, 10.329], [-3.755, -13.007, 10.329], [-1.226, -10.618, 10.329], [1.303, -8.229, 10.329], [-7.203, -12.21, 10.329], [-2.835, -16.192, 10.329], [-0.306, -13.803, 10.329], [2.222, -11.414, 10.329], [-6.284, -15.396, 10.329], [-6.13, -8.494, 8.67], [-3.602, -6.105, 8.67], [-1.073, -3.716, 8.67], [-9.578, -7.698, 8.67], [-5.211, -11.68, 8.67], [-2.682, -9.291, 8.67], [-0.153, -6.902, 8.67], [-8.659, -10.883, 8.67], [-4.291, -14.865, 8.67], [-1.762, -12.476, 8.67], [0.766, -10.087, 8.67], [-7.739, -14.069, 8.67], [-7.05, -5.309, 8.67], [-4.521, -2.92, 8.67], [1.686, -13.272, 8.67], [-6.82, -17.254, 8.67], [-5.594, -6.636, 7.0], [-3.065, -4.247, 7.0], [-0.536, -1.858, 7.0], [-9.042, -5.84, 7.0], [-4.674, -9.822, 7.0], [-2.146, -7.432, 7.0], [0.383, -5.044, 7.0], [-8.123, -9.025, 7.0], [-3.755, -13.007, 7.0], [-1.226, -10.618, 7.0], [1.303, -8.229, 7.0], [-7.203, -12.21, 7.0], [-2.835, -16.192, 7.0], [-0.306, -13.803, 7.0], [2.222, -11.414, 7.0], [-6.284, -15.396, 7.0]]}, "structure_after_dft": {"cell_A": [[-11.034, -6.371, 0.0], [3.678, -12.741, 0.0], [0.0, 0.0, 30.112]], "symbols": ["Zr", "S", "S", "Zr", "S", "S", "Zr", "S", "S", "Zr", "S", "S", "Zr", "S", "S", "Zr", "S", "S", "Zr", "S", "S", "Zr", "S", "S", "Zr", "S", "S", "Zr", "S", "S", "Zr", "S", "S", "Zr", "S", "S", "Zr", "S", "S", "Zr", "S", "S", "Se", "Se", "Se", "Se", "Se", "Se", "Se", "Se", "Se", "Se", "Se", "Se", "Se", "Se", "Se", "Se", "Ta", "Ta", "Ta", "Ta", "Ta", "Ta", "Ta", "Ta", "Ta", "Ta", "Ta", "Ta", "Ta", "Ta", "Ta", "Ta", "Se", "Se", "Se", "Se", "Se", "Se", "Se", "Se", "Se", "Se", "Se", "Se", "Se", "Se", "Se", "Se", "Se", "Se", "Se", "Se", "Se", "Se", "Se", "Se", "Se", "Se", "Se", "Se", "Se", "Se", "Se", "Se", "Ta", "Ta", "Ta", "Ta", "Ta", "Ta", "Ta", "Ta", "Ta", "Ta", "Ta", "Ta", "Ta", "Ta", "Ta", "Ta", "Se", "Se", "Se", "Se", "Se", "Se", "Se", "Se", "Se", "Se", "Se", "Se", "Se", "Se", "Se", "Se"], "positions_A": [[-13.064, -28.329, 21.629], [-13.078, -26.205, 23.069], [-11.221, -27.265, 20.204], [-14.909, -25.145, 21.614], [-14.916, -23.012, 23.042], [-13.066, -24.092, 20.186], [-16.745, -21.955, 21.587], [-16.738, -19.839, 23.039], [-14.902, -20.894, 20.152], [-11.23, -25.142, 21.644], [-11.236, -23.006, 23.063], [-9.398, -24.081, 20.197], [-13.071, -21.958, 21.608], [-13.064, -19.834, 23.045], [-11.229, -20.896, 20.166], [-14.9, -18.772, 21.603], [-14.901, -16.661, 23.062], [-13.055, -17.699, 20.174], [-7.548, -25.137, 21.633], [-7.55, -23.009, 23.065], [-5.716, -24.074, 20.18], [-9.391, -21.955, 21.62], [-9.386, -19.825, 23.048], [-7.553, -20.902, 20.167], [-11.224, -18.77, 21.606], [-11.212, -16.651, 23.054], [-9.385, -17.703, 20.158], [-13.06, -15.584, 21.634], [-13.061, -13.461, 23.076], [-11.23, -14.509, 20.187], [-5.71, -21.954, 21.622], [-5.719, -19.827, 23.052], [-3.867, -20.906, 20.18], [-7.551, -18.769, 21.597], [-7.543, -16.644, 23.036], [-5.708, -17.718, 20.156], [-9.384, -15.58, 21.603], [-9.375, -13.462, 23.055], [-7.55, -14.511, 20.154], [-7.544, -12.397, 21.609], [-7.549, -10.283, 23.06], [-5.702, -11.334, 20.17], [-7.478, -7.08, 16.779], [-4.927, -4.696, 16.835], [-2.427, -2.361, 16.892], [0.098, 0.086, 16.852], [-6.595, -10.291, 16.875], [-4.039, -7.86, 16.796], [-1.494, -5.513, 16.812], [1.037, -3.142, 16.901], [-5.646, -13.473, 16.85], [-3.137, -11.103, 16.865], [-0.638, -8.686, 16.78], [1.931, -6.307, 16.92], [-4.722, -16.624, 16.851], [-2.18, -14.26, 16.923], [0.335, -11.86, 16.816], [2.874, -9.463, 16.855], [-5.983, -8.519, 15.171], [-3.457, -5.965, 15.152], [-0.875, -3.574, 15.186], [-9.542, -7.7, 15.198], [-5.102, -11.57, 15.185], [-2.668, -9.304, 15.157], [0.036, -6.768, 15.167], [-8.538, -10.872, 15.189], [-4.099, -14.724, 15.196], [-1.623, -12.461, 15.19], [0.928, -9.96, 15.183], [-7.657, -13.882, 15.191], [-6.896, -5.141, 15.183], [-4.44, -2.755, 15.186], [1.821, -13.311, 15.202], [-6.705, -17.157, 15.2], [-7.492, -7.084, 13.587], [-4.948, -4.685, 13.509], [-2.429, -2.347, 13.499], [0.096, 0.086, 13.555], [-6.596, -10.304, 13.493], [-4.044, -7.867, 13.513], [-1.485, -5.495, 13.519], [1.039, -3.134, 13.488], [-5.644, -13.482, 13.545], [-3.13, -11.124, 13.489], [-0.617, -8.686, 13.549], [1.947, -6.3, 13.453], [-4.736, -16.624, 13.542], [-2.187, -14.262, 13.468], [0.345, -11.867, 13.571], [2.886, -9.464, 13.534], [-5.594, -6.636, 10.406], [-3.065, -4.247, 10.406], [-0.536, -1.858, 10.406], [-9.042, -5.84, 10.406], [-4.674, -9.822, 10.406], [-2.146, -7.432, 10.406], [0.383, -5.044, 10.406], [-8.123, -9.025, 10.406], [-3.755, -13.007, 10.406], [-1.226, -10.618, 10.406], [1.303, -8.229, 10.406], [-7.203, -12.21, 10.406], [-2.835, -16.192, 10.406], [-0.306, -13.803, 10.406], [2.222, -11.414, 10.406], [-6.284, -15.396, 10.406], [-6.13, -8.494, 8.746], [-3.602, -6.105, 8.746], [-1.073, -3.716, 8.746], [-9.578, -7.698, 8.746], [-5.211, -11.68, 8.746], [-2.682, -9.291, 8.746], [-0.153, -6.902, 8.746], [-8.659, -10.883, 8.746], [-4.291, -14.865, 8.746], [-1.762, -12.476, 8.746], [0.766, -10.087, 8.746], [-7.739, -14.069, 8.746], [-7.05, -5.309, 8.746], [-4.521, -2.92, 8.746], [1.686, -13.272, 8.746], [-6.82, -17.254, 8.746], [-5.594, -6.636, 7.076], [-3.065, -4.247, 7.076], [-0.536, -1.858, 7.076], [-9.042, -5.84, 7.076], [-4.674, -9.822, 7.076], [-2.146, -7.432, 7.076], [0.383, -5.044, 7.076], [-8.123, -9.025, 7.076], [-3.755, -13.007, 7.076], [-1.226, -10.618, 7.076], [1.303, -8.229, 7.076], [-7.203, -12.21, 7.076], [-2.835, -16.192, 7.076], [-0.306, -13.803, 7.076], [2.222, -11.414, 7.076], [-6.284, -15.396, 7.076]]}}], "notes_on_the_results": {"notes": ["the contact's top layer has distorted, by up to 0.15 Å, as in a charge density wave that fits this cell or by the sheet's pull, while the slab's bottom was held flat, so the barriers and the step in the vacuum level include any change that this makes in the contact"]}, "run_times": ["starting structure from the learned potential PET-MAD (138 atoms): 42 s on 16 vCPUs (AMD EPYC).", "r²SCAN+rVV10 relaxation in our DFT code (138 atoms): 3,193 s on 60 vCPUs (AMD EPYC).", "r²SCAN+rVV10 single point in our DFT code (138 atoms): 196 s on 60 vCPUs (AMD EPYC).", "r²SCAN+rVV10 single points on the whole and its two parts in our DFT code (138 atoms): 318 s on 60 vCPUs (AMD EPYC)."]}